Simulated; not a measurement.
{"formula": "ZrSe2", "space_group": "P-3m1", "property": "the band gap in LAK, TASK, mTASK or HLE17, semilocal stand-ins for a hybrid", "method": {"name": "a meta-GGA made for gaps, starting from the crystal as relaxed in r²SCAN+rVV10", "program": "VASP 6.6.1", "settings": {"functional": "mTASK"}, "run_in": "mTASK", "in_general": "Each meta-GGA is self-consistent on the ground state's structure and magnetic order, without spin–orbit coupling. In our tests against measured gaps, mean errors for s–p semiconductors and wide-gap insulators were: TASK +0.1 and −0.5 eV, mTASK +0.4 and +0.5, LAK −0.2 and −2.4, HLE17 −0.3 and −1.7, and r²SCAN −0.6 and −2.5. All were low for oxides with empty d shells, and TASK averaged −0.7 in oxides and fluorides. VASP gives the levels, and our own scripts find the band edges. Any check in GPAW calls Libxc through a wrapper of our own for LAK and HLE17, and makes some of its PAW files afresh."}, "structure": {"cell": {"a": 3.788, "c": 6.183}, "sites": [["Zr", "1a", 0, 0, 0], ["Se", "2d", "1/3", "2/3", 0.2537]], "relaxed_in": "r²SCAN+rVV10", "starting_structure": "a calculated one from the Materials Project"}, "values": {"band_gap_in_mTASK_in_eV": 1.19, "excess_of_the_least_direct_gap_over_the_band_gap_in_mTASK_in_eV": 0.73}, "notes_on_the_results": {"notes": ["Band gap in mTASK, by VASP, on the structure that r²SCAN+rVV10 gave: 1.19 eV, indirect, from Γ to L. The least direct gap is 1.93 eV, at Γ.", "Band gap in r²SCAN+rVV10 itself, by our DFT code in the ground state: 0.59 eV, indirect, from Γ to L."]}, "run_times": {"this_calculation": ["VASP, mTASK ground state and band-edge search (3 atoms, 288 k-points): 51 s on 16 vCPUs (Intel Xeon)."]}}